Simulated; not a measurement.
{"material": "amorphous Zn₆₁Sn₂₁In₁₈ oxide", "family": "amorphous oxide semiconductors", "design": {"base": "Zn", "second": "In", "second_percent": 18, "third": "Sn", "third_percent": 21, "fourth": null, "fourth_percent": 0}, "nominal_atomic_percent": {"In": 7.83, "O": 56.52, "Sn": 9.13, "Zn": 26.52}, "method": "The learned potential PET-MAD-S 1.6 cooled 6 melts of about 101 atoms (starting temperature 3000 to 3700 K) at 66 to 81 K/ps, with its pressure corrected to DFT's, to 45% of their starting temperature, and then to 300 K in a few ps. r²SCAN+rVV10 then relaxed each glass's atoms and volume at 0 K. Springs kept the hot anions from pairing. So fast a quench leaves more disorder than a real glass has, and the composition may really crystallise or unmix. VASP then calculated the cells in r²SCAN+rVV10 at one k-point, without spin. A cell counts as relaxed if no force is over 0.15 eV/Å. A learned potential proposes how the ions follow a strain or a field, and directions in which it slides are pinned. That can leave one cell's modulus a fifth too high. The moduli are Voigt's averages, an upper bound. Neighbours are counted within 1.32 times the cation's usual distance to its three nearest anions, and their means are over the cations. The mean bond length averages each kind of bond's median. The formation energy is from the elements' crystals and molecules, whose runs had their own cutoff and k-meshes, with no correction. The electrons' responses are plain r²SCAN's. ε∞ is from our DFT code, by perturbation theory on a 3×3×3 mesh, with the cells as VASP had relaxed them. The ions' part of κ is VASP's, with Born charges from a finite field at one k-point. The spectrum is VASP's, of independent electrons on a 3×3×3 mesh, with the empty bands raised by HSE06's shift. Tauc's line is fitted where α is 30,000 to 200,000 per cm, and no gap is given where it ends well below the cells' lowest transitions. The index is at 633 nm, from our DFT code's ε∞, with that spectrum's dispersion.", "check_against_measurements": {"summary": "Against measurements on dense films and bulk glasses of oxides and oxynitrides, this method's mean error, and its root-mean-square error in a change, were: density 1% low and 5% (45 cases); Young's modulus 18% low and 21% (29 cases); index 1% high and 3% (34 cases); dielectric constant κ 3% low and 37% (76 cases); Tauc gap 13% low and 23% (31 cases, and 1 with no value). Over amorphous materials of all sorts, they were 1% high and 2% for 50 bond lengths, and 1% high and 13% for 53 coordination numbers. No formation energy or thermal conductivity was compared. Those cases had ε∞ from VASP's finite field at one k-point, so the index and κ with our DFT code's ε∞ haven't been compared with measurements.", "properties": {"density": {"bar": "met", "least_change_taken_as_resolved": "12%"}, "Young's modulus": {"bar": "missed, with an error in a change of 21% (23% among films), against a bar of 11% and 64% for predicting no change", "least_change_taken_as_resolved": "26%"}, "refractive index": {"bar": "missed, with an error in a change of 4.1% among films, against a bar of 3.5% and 19% for predicting no change", "least_change_taken_as_resolved": "7%"}, "dielectric constant κ": {"bar": "missed, with an error in a change of 37% (45% among films), against a bar of 15% and 90% for predicting no change", "least_change_taken_as_resolved": "57%"}, "mean bond length": {"bar": "missed, with an error in a change of 2.7% among films, against a bar of 2% and 22% for predicting no change", "least_change_taken_as_resolved": "4%"}, "mean coordination number": {"bar": "missed, with an error in a change of 13% (15% among films), against a bar of 10% and 69% for predicting no change", "least_change_taken_as_resolved": "17%"}}}, "density_g_per_cm3": {"mean": 6.163, "standard_error": 0.056, "cells": 6}, "youngs_modulus_gpa": {"mean": 107.69, "standard_error": 3.38, "cells": 6}, "refractive_index": {"mean": 2.157, "standard_error": 0.01, "cells": 4}, "static_dielectric_constant": {"mean": 14.802, "standard_error": 0.373, "cells": 4}, "mean_coordination": {"mean": 4.844, "standard_error": 0.027, "cells": 6}, "mean_bond_length_angstrom": {"mean": 2.048, "standard_error": 0.003, "cells": 6}, "formation_energy_ev_per_atom": {"mean": -1.656, "standard_error": 0.008, "cells": 6}, "reuss_lower_bound_on_youngs_modulus_gpa": 99.953, "neighbours": {"In": {"O": {"number": 5.646, "median_distance_angstrom": 2.165}}, "O": {"In": {"number": 0.792, "median_distance_angstrom": 2.165}, "Sn": {"number": 0.915, "median_distance_angstrom": 2.067}, "Zn": {"number": 2.018, "median_distance_angstrom": 1.994}}, "Sn": {"O": {"number": 5.691, "median_distance_angstrom": 2.067}}, "Zn": {"O": {"number": 4.312, "median_distance_angstrom": 1.994}}}, "notes_on_the_results": {"remarks": ["HSE06's highest filled and lowest empty levels at Γ, which may be a defect's, lie 2.31, 2.24, 2.16, 2.11 eV apart in the cells. It puts the six levels on each side of the gap 1.21 eV further apart, on average, than r²SCAN does.", "No Tauc gap is given, since the fitted line ends below the cells' lowest transitions.", "The cells' own indices are 2.146, 2.185, 2.150, 2.147, and those cells' mean density is 6.208 g/cm³."]}, "run_times": ["r²SCAN response to a field in our DFT code, 4 runs (99 to 101 atoms): 27 to 36 s each on one H100."]}